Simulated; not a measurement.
{"formula": "V2WMn3", "space_group": "P4/mmm", "property": "magnetic ground state among collinear orders", "method": {"name": "r²SCAN", "program": "dft", "known_error": "On metals of V to Ni other than oxides and halides in our tests, it told rightly whether a magnet has a net moment or is an antiferromagnet in 82 of 96, made strong magnets' net moments 14% too large on average, and gave moments to 13 of 22 that have no magnetic order. Its competing phases and elements may have used any of our builds. Put on one zero, their energies agreed within 0.13 meV per atom in nine of ten, but about one magnetic run in fifty ended in another state."}, "notes": ["The moments are spins alone, and a site's is that within a sphere whose radius is about 0.4 of its atom's shortest bond.", "A label such as Mn1 counts that element's sites, in the structure's order.", "The values with spin–orbit coupling rest on a further run, with no atom moved and the spins started along c. All the others leave it out.", "The polarisation is averaged over about 0.1 eV.", "Moments that are too large can reverse the polarisation's sign, as they do in iron.", "In our tests r²SCAN made most magnetic metals' net moments too large, a few by over half. A weak moment can be several times too large, and even a large one may not be real.", "r²SCAN's large moments on V made several metals' volumes over 5% too large in our tests."], "caution": "Some of these results are doubtful; see the notes after them.", "structure": {"cell": {"a": 2.959, "c": 9.135}, "sites": [["V", "2g", 0, 0, 0.3351], ["W", "1a", 0, 0, 0], ["Mn", "1d", 0.5, 0.5, 0.5], ["Mn", "2h", 0.5, 0.5, 0.1755]], "relaxed_in": "r²SCAN", "starting_structure": "a calculated one from the Alexandria database"}, "values": {"magnetic_order": "ferrimagnetic", "kind_of_order_is_decided_in_this_method": true, "net_moment_μB_per_formula_unit": 2.06, "magnetisation_T": 0.3, "site_moments_μB": {"V": -1.85, "W": -0.59, "Mn1": 2.7, "Mn2": 2.38}, "spin_polarisation_at_fermi_level_percent": 41, "with_spin_orbit": {"sizes_of_spin_moments_μB": {"V": 1.86, "W": 0.59, "Mn": {"from": 2.4, "to": 2.73}}, "net_spin_moment_μB_per_formula_unit": 2.11}, "without_it_on_the_same_k_points": {"sizes_of_spin_moments_μB": {"V": 1.86, "W": 0.6, "Mn": {"from": 2.38, "to": 2.73}}, "net_spin_moment_μB_per_formula_unit": 2.05}, "list_of_orders": [{"order": "the ground state's order (spins opposed in all of the Mn2–V pairs at 2.55 Å and none of the Mn2–Mn2 pairs at 3.21 Å)", "energy_meV_per_magnetic_atom": 0}, {"order": "spins opposed in all of the Mn2–V pairs at 2.55 Å and all of the Mn2–Mn2 pairs at 3.21 Å", "energy_meV_per_magnetic_atom": 32}, {"order": "no moments", "energy_meV_per_magnetic_atom": 165}]}, "ground_state": {"method": "r²SCAN", "program": "dft", "energy_above_hull_meV_per_atom": 105}, "notes_on_the_results": {"notes": ["By their coarse meshes of k-points, the list's energies can be several meV off.", "Spins are opposed in all of the Mn2–V pairs at 2.55 Å and in all of the Mn1–V pairs at 2.58 Å.", "This is the lowest state found from 36 collinear starts. The list's distances and energies, per V or Mn atom, are from rougher runs with fewer k-points, on the structure relaxed from parallel spins. Some spins of a parallel start turned over by themselves, so there is no relaxed parallel state to compare with."]}}